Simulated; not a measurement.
{"formula": "TbAl2Si2", "space_group": "P-3m1", "property": "electric field gradients and quadrupole couplings", "method": {"name": "r²SCAN", "program": "our DFT code", "known_error": "In our tests on 74 crystals, 83 quadrupole couplings of various elements lay typically 10% from the measured ones, and within 25% four times in five, though small ones can be far off."}, "notes": ["The gradients are for atoms at rest. Vzz is the tensor's principal value of largest size. A coupling is the size of eQVzz/h, for the isotope's tabulated quadrupole moment Q (Stone, IAEA, INDC(NDS)-0833, 2021).", "In our tests on five metals of lanthanides with 4f in the core, each relaxed in both codes, our DFT code's and VASP's gradients at atoms other than the lanthanide and Pt differed by up to a quarter, and small ones and their asymmetries by more.", "Any hyperfine field from the 4f moments of Tb is left out.", "The remaining notes are on the crystal's structure and ground state.", "Tb is calculated as trivalent, with its 4f electrons held in the core, so their moment and levels are left out. Its PAW file is pslibrary's, regenerated with an added f projector that was set by agreement with VASP."], "caution": "Some of these results are doubtful; see the notes after them.", "values": {"sites": {"Tb": {"Vzz_1e21_V_per_m2": null}, "Al": {"Vzz_1e21_V_per_m2": -0.2, "asymmetry": 0.0, "Vzz_axis": "along c (towards a neighbouring Si)", "isotope": "27Al", "quadrupole_coupling_size_MHz": 0.703, "highest_NQR_line_MHz": 0.211}, "Si": {"Vzz_1e21_V_per_m2": -0.51, "asymmetry": 0.0}}}, "structure": {"cell": {"a": 4.178, "c": 6.629}, "sites": [["Tb", "1a", 0, 0, 0], ["Al", "2d", "1/3", "2/3", 0.3578], ["Si", "2d", "1/3", "2/3", 0.7382]], "relaxed_in": "r²SCAN", "starting_structure": "a measured one from the Crystallography Open Database"}, "ground_state": {"method": "r²SCAN", "program": "our DFT code", "energy_above_hull_meV_per_atom": 0, "magnetic_order_without_4f_moments": "none"}, "notes_on_the_results": {"notes": ["In 10²¹ V/m², Vzz comes out as −1.45 (asymmetry 0.00) at Tb. That isn't given as a value, since the 4f electrons are frozen as a round shell, which leaves out their own gradient.", "At Al, a coarser mesh of k-points changes the gradient by 6%.", "By Löwdin's projections, Al's p orbital along the axis of Vzz holds 0.66 electrons, and the two across it 0.64 each on average. These counts move charge from anions to cations, so they compare only between sites with like neighbours, and to about 0.03 electron. In our tests an imbalance of under 0.2 electron followed the gradient poorly.", "At Si, a coarser mesh of k-points may change the gradient by up to a quarter, or by 0.04 × 10²¹ V/m² where it is small."]}, "run_times": {"this_property": ["Our DFT code, r²SCAN single point with electric field gradients (5 atoms, 5,200 k-points): 7 s on 16 vCPUs (AMD EPYC).", "Our DFT code, r²SCAN single point with electric field gradients (5 atoms, 2,250 k-points): 13 s on 4 vCPUs (AMD EPYC).", "Our DFT code, r²SCAN single point (5 atoms, 1,125 k-points): 10 s on 4 vCPUs (AMD EPYC).", "Together these used 3.4 vCPU-minutes."]}}